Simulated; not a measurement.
{"formula": "Ba2AsSe3Br", "space_group": "Pnma", "property": "point defect", "of": {"defect": "Ge on As's site"}, "method": {"name": "HSE06 supercell at one k-point, with the atoms held where r²SCAN+rVV10 left them after a search in PBEsol, and corrected for its size", "program": "VASP 6.6.1, with our DFT code for the band gap and the permittivities, and pydefect 0.10.1 for the correction", "known_error": "Twenty donors' levels were 0.13 eV from measured ones on average, but the eight deeper than 0.1 eV were 0.3 off and the worst 1.2; it binds localised holes less deeply than our study in r²SCAN, by up to 2 eV in the widest gaps."}, "notes": ["Charges from +1 to −1 were calculated, in a supercell of 56 atoms whose images lie 12.3 Å apart. There, at one mean-value k-point, away from Γ, VASP relaxed nine defect structures with PBEsol, and then, with r²SCAN+rVV10, the best at each charge that the defect held. A relaxation stops, often at its first step in the second functional, once it is predicted to gain under 4 meV more in the first or 8 meV in the second, and that gain is counted. One that runs out of steps may have up to 50 meV left. The size correction (after Kumagai and Oba) uses a static permittivity of 9 to 25 by axis.", "Only the nearest neighbours are listed, so longer bonds may be left out.", "The remaining notes are on the crystal's structure and ground state.", "The gap in r²SCAN+rVV10 is typically 20 to 30% too narrow, by our tests."], "caution": "Some of these results are doubtful; see the notes after them.", "values": {"host_band_gap_eV": 2.59, "stable_charges": [1, 0, -1], "transition_levels": [{"charges": "+1/0", "above_valence_band_eV": 0.4, "below_conduction_band_eV": 2.19}, {"charges": "0/-1", "above_valence_band_eV": 0.92, "below_conduction_band_eV": 1.67}]}, "structure": {"cell": {"a": 12.281, "b": 7.091, "c": 9.993}, "sites": [["Ba", "4c", 0.1291, 0.25, 0.1421], ["Ba", "4c", 0.1592, 0.25, 0.6901], ["As", "4c", 0.4117, 0.25, 0.9715], ["Se", "4c", 0.395, 0.25, 0.2089], ["Se", "8d", 0.209, 0.0017, 0.4175], ["Br", "4c", 0.4479, 0.25, 0.6081]], "relaxed_in": "r²SCAN+rVV10", "starting_structure": "a calculated one from the Open Quantum Materials Database"}, "ground_state": {"method": "r²SCAN+rVV10", "program": "our DFT code", "energy_above_hull_meV_per_atom": 0, "magnetic_order": "none"}, "notes_on_the_results": {"notes": ["VASP then ran HSE06 on four of the defect's structures and on the perfect cell, with the atoms held. Those are the states that were stable in r²SCAN or might become so, and the hybrid hasn't tested any other charge. The valence-band top is the perfect cell's highest level, moved by r²SCAN's step from its k-point to the true top, and the gap of 2.6 eV is HSE06's by our DFT code.", "As the Fermi level rises through the gap, the defect's charge goes from +1 to 0, then −1. (+1/0) lies 0.40 eV above the valence-band top and 2.19 eV below the conduction-band bottom. (0/−1) lies 0.92 eV above the valence-band top and 1.67 eV below the conduction-band bottom.", "Counting from the valence-band top, the study from r²SCAN+rVV10's energies, in the same gap, has (+1/0) unsettled at 0.12 eV; (0/−1) at 1.01 eV. That study's energy at a charge of 0 isn't plain r²SCAN's, whose self-interaction tends to spread a carrier. The trapped hole's energy is taken from its orbital, as calculated in the same structure without that carrier.", "At a charge of −1, it has 3 Se at 2.47 Å, where As had 3 Se at 2.38 Å. At a charge of 0, with one unpaired electron and 87% of the atoms' spin on one Ge and three Se, it has 3 Se at 2.36 Å, where As had 3 Se at 2.38 Å. At a charge of +1, it has 3 Se at 2.36 to 2.65 Å, where As had 3 Se at 2.38 Å, and lies 0.8 Å off the site, and two Se have formed a bond of 2.42 Å.", "With self-interaction taken out, the study in r²SCAN traps a hole 1.01 eV from the valence-band top, at a charge of 0. Methods can differ by half an eV or more on such a carrier, even on one structure.", "HSE06 often makes so wide a gap too narrow, by a few tenths of an eV or, in the widest, by over 2 eV, so levels may lie further from one edge or both than is given, and one just inside the true gap may be missed."]}, "run_times": {"this_property": ["Our DFT code, r²SCAN single point (28 atoms, 12 k-points): 19 s on 4 vCPUs (Intel Xeon).", "Our DFT code, r²SCAN single point (28 atoms, 54 k-points): 11 s on 16 vCPUs (AMD EPYC).", "Our DFT code, r²SCAN single point with band energies, 3 runs (28 atoms): from 14 s (24 k-points, bands at 4 k-points) to 52 s (12 k-points, bands at 49 k-points) on 16 vCPUs (Intel Xeon), summing to 99 s.", "Our DFT code, HSE06 single point with band energies (28 atoms, 12 k-points, bands at 3 k-points): 6.1 min on 32 vCPUs (Intel Xeon).", "Our DFT code, r²SCAN DFPT Γ-point phonons, permittivity and Born charges with their ground state (28 atoms, 24 k-points, 72-point k-mesh for the density and further k-points of its own for the field's response): 9.6 min on 16 vCPUs (Intel Xeon).", "Our DFT code, r²SCAN DFPT Γ-point phonons with their ground state (28 atoms, 72 k-points): 7.7 min on 16 vCPUs (Intel Xeon).", "pydefect, finite-size charge corrections, 18 runs: 2 to 4 s each on 4 vCPUs, summing to 43 s.", "Its runs, timed or not, include those on the perfect crystal, and the semilocal search for the defect's structures."]}}